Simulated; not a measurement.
{"formula": "CsBeAuS2", "space_group": "Cmme", "property": "electric field gradients and quadrupole couplings", "method": {"name": "r²SCAN+rVV10", "program": "dft", "known_error": "These runs use's own PAW data, which differ from the ground state's."}, "notes": ["The gradients are for atoms at rest. Vzz is the tensor's principal value of largest size. A coupling is the size of eQVzz/h, for the isotope's tabulated quadrupole moment Q (Stone, IAEA, INDC(NDS)-0833, 2021).", "Spin–orbit coupling is left out, which can move the gradients at and beside Au. In our tests it moved some heavy elements' by next to nothing, and Bi's in Bi₂Se₃ by over half.", "The remaining notes are on the crystal's structure and ground state.", "The gap in r²SCAN+rVV10 is typically 20 to 30% too narrow, by our tests.", "With spin–orbit coupling a gap in r²SCAN+rVV10 is usually too narrow, so it needn't be nearer the real one than the gap without."], "caution": "Some of these results are doubtful; see the notes after them.", "values": {"sites": {"Cs": {"Vzz_1e21_V_per_m2": 5.14, "asymmetry": 0.43, "isotope": "133Cs", "quadrupole_coupling_size_MHz": 0.426, "highest_NQR_line_MHz": 0.09}, "Be": {"Vzz_1e21_V_per_m2": -0.081, "asymmetry": 0.59, "isotope": "9Be", "quadrupole_coupling_size_MHz": 0.103, "highest_NQR_line_MHz": 0.054}, "Au": {"Vzz_1e21_V_per_m2": -43.6, "asymmetry": 0.92, "Vzz_axis": "towards a neighbouring S", "isotope": "197Au", "quadrupole_coupling_size_MHz": 577, "highest_NQR_line_MHz": 326}, "S": {"Vzz_1e21_V_per_m2": 8.36, "asymmetry": 0.26, "isotope": "33S", "quadrupole_coupling_size_MHz": 14.0, "highest_NQR_line_MHz": 7.09}}}, "structure": {"cell": {"a": 5.69, "b": 12.946, "c": 6.42}, "sites": [["Cs", "4g", 0, 0.25, 0.2621], ["Be", "4a", 0.25, 0, 0], ["Au", "4d", 0, 0, 0.5], ["S", "8m", 0, 0.0868, 0.8207]], "relaxed_in": "r²SCAN+rVV10", "starting_structure": "a calculated one, made by putting other elements into a structure from the Materials Project or the Crystallography Open Database and relaxing it with the learned potential PET-OMat"}, "ground_state": {"method": "r²SCAN+rVV10", "program": "dft", "energy_above_hull_meV_per_atom": 10, "magnetic_order": "none"}, "notes_on_the_results": {"notes": ["By Löwdin's projections in the DFT code, Au's d orbitals hold 9.66 electrons, and dxy + dx²−y² − (dxz + dyz)/2 − dz² is +0.21, with z along the axis of Vzz. These counts move charge from anions to cations, so they compare only between sites with like neighbours, and to about 0.03 electron. A positive imbalance makes Vzz more positive, but uneven p orbitals, which aren't counted, often outweigh it.", "The gradient at Au is less sure than the known error says. Those of linear gold(I) were 11 to 38% too small, and those of square-planar gold(III) up to 1.9 mm/s off, most of all where the measured one is near zero.", "Where the asymmetry is near 1, Vzz's sign and axis say little."]}, "run_times": {"this_property": ["r²SCAN+rVV10 single point with electric field gradients (10 atoms, 160 k-points): 14 s on 4 vCPUs (Intel Xeon).", "r²SCAN+rVV10 single point (10 atoms, 160 k-points): 30 s on 4 vCPUs (Intel Xeon).", "Together these used 2.9 vCPU-minutes."]}}